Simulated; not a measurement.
{"material": "amorphous Ta₀.₇Y₀.₃O₁.₆N₀.₄ on GaN", "family": "amorphous insulators on GaN and silicon carbide", "design": {"channel": "GaN", "host": "Ta", "guest": "Y", "share": 0.3, "nitrogen": 0.2}, "what": "one periodic stack of amorphous Ta₀.₇Y₀.₃O₁.₆N₀.₄ and GaN(0001), with two interfaces", "formula": "Ga120Ta25Y11H18N136O64", "method": "Quenched from the melt with the learned potential PET-MAD, and partly relaxed in r²SCAN with the channel's inner planes held. The barriers use this stack's line-up, HSE06 edges for the channel, and dielectric-dependent PBE0 edges for the vibrating glass. The channel is two mirrored halves, whose backs are capped with hydrogen and face each other across a gap.", "check_against_measurements": {"summary": "Barriers for holes were compared with 18 photoemission values from three groups, mostly of simple oxides on GaN. A change of insulator within one group's values was 0.63 eV off, against 1.03 eV for predicting no change, but among the metal oxides alone it was hardly better than predicting no change. Barriers for electrons failed the same check (1.6 eV off, no better than no change), and oxynitrides, the interface's own dipole and the other properties are unchecked.", "properties": {"barrier for holes": {"bar": "missed, with an error in a change of 0.63 eV, where 0.5 was allowed and predicting no change gives 1.03", "least_change_taken_as_resolved": "0.65 eV"}}, "failed": {"barrier for electrons": "an error in a change of 1.63 eV, against a bar of 0.50 and 1.60 for predicting no change"}}, "known_limit": "Against 12 measured cases on GaN and SiC, ten of this method's conduction edges were within about 0.8 eV, as often high as low. MgO's was about 3 eV too low, and that of an oxide of Al and Ti 1.5 eV too high. So a change in the barrier for electrons between insulators was no better than predicting none.", "caveats": ["By our own rule, a cell is partly crystallised if its cations' strongest Bragg peak is over half a perfect crystal's. Glassy ones have 0.15 to 0.4 of it, and some lie between.", "The hybrid's gaps of these glasses can miss those of real films by about 2 eV either way. Silica's is 9.9 eV against a measured 8.9 (Afanas'ev and Stesmans, 2000), and MgO's barriers on GaN are 2.3 eV for holes and 0.1 for electrons, against a measured 1.2 and 2.8 (Supardan and colleagues, 2019)."], "against_photoemission": "This very pair wasn't compared. In the check's Ta₂O₅ on GaN, the insulator's conduction edge over the channel's valence edge is 0.78 eV above one group's measured value, and the barrier for holes is 0.44 eV above one group's measured value. Nitrogen moves the valence edge, and this design may miss by another amount.", "quench_ps": 13.8, "partly_crystallised": false, "strongest_bragg_peak_of_the_cations": 0.287, "barriers_ev": {"electrons": 0.753, "holes": 0.566}, "r2scan_gap_at_one_k_point_ev": 2.218, "largest_force_left_ev_angstrom": 0.063, "structure_from_learned_potential": {"lattice_angstrom": [[9.567, 5.524, 0.0], [-9.567, 5.524, 0.0], [0.0, 0.0, 46.026]], "sites_fractional": [["Ga", 0.0005, 0.4993, 0.6104], ["Ga", 0.1649, 0.8322, 0.6099], ["Ga", 0.9963, 0.001, 0.6102], ["Ga", 0.1637, 0.3324, 0.6101], ["Ga", 0.331, 0.6679, 0.61], ["Ga", 0.3305, 0.1666, 0.6118], ["Ga", 0.4986, 0.502, 0.6101], ["Ga", 0.6646, 0.8347, 0.609], ["Ga", 0.499, 0.9987, 0.6093], ["Ga", 0.6638, 0.3345, 0.6078], ["Ga", 0.8314, 0.6693, 0.6091], ["Ga", 0.834, 0.1672, 0.6084], ["N", 0.164, 0.6672, 0.5953], ["N", 0.3319, 0.0006, 0.597], ["N", 0.1648, 0.1657, 0.5965], ["N", 0.331, 0.5001, 0.5968], ["N", 0.498, 0.8332, 0.5951], ["N", 0.495, 0.3333, 0.5962], ["N", 0.6635, 0.6668, 0.5951], ["N", 0.8324, 0.0, 0.5949], ["N", 0.6652, 0.1666, 0.5953], ["N", 0.8335, 0.5019, 0.5965], ["N", 0.0001, 0.8358, 0.5964], ["N", 0.9992, 0.3339, 0.5949], ["Ga", 0.1664, 0.6667, 0.5533], ["Ga", 0.3332, 0.0003, 0.5538], ["Ga", 0.1665, 0.1665, 0.5538], ["Ga", 0.333, 0.5001, 0.5537], ["Ga", 0.4998, 0.8332, 0.553], ["Ga", 0.4986, 0.3332, 0.5534], ["Ga", 0.666, 0.6666, 0.553], ["Ga", 0.8335, 0.9999, 0.5529], ["Ga", 0.6666, 0.1662, 0.553], ["Ga", 0.8342, 0.5005, 0.5534], ["Ga", 0.0003, 0.834, 0.5535], ["Ga", 0.0002, 0.3337, 0.553], ["N", 0.0, 0.5, 0.5393], ["N", 0.1667, 0.8333, 0.5393], ["N", 0.0, 0.0, 0.5393], ["N", 0.1667, 0.3333, 0.5393], ["N", 0.3333, 0.6667, 0.5393], ["N", 0.3333, 0.1667, 0.5393], ["N", 0.5, 0.5, 0.5393], ["N", 0.6667, 0.8333, 0.5393], ["N", 0.5, 0.0, 0.5393], ["N", 0.6667, 0.3333, 0.5393], ["N", 0.8333, 0.6667, 0.5393], ["N", 0.8333, 0.1667, 0.5393], ["Ga", 0.0, 0.5, 0.4967], ["Ga", 0.1667, 0.8333, 0.4967], ["Ga", 0.0, 0.0, 0.4967], ["Ga", 0.1667, 0.3333, 0.4967], ["Ga", 0.3333, 0.6667, 0.4967], ["Ga", 0.3333, 0.1667, 0.4967], ["Ga", 0.5, 0.5, 0.4967], ["Ga", 0.6667, 0.8333, 0.4967], ["Ga", 0.5, 0.0, 0.4967], ["Ga", 0.6667, 0.3333, 0.4967], ["Ga", 0.8333, 0.6667, 0.4967], ["Ga", 0.8333, 0.1667, 0.4967], ["N", 0.1667, 0.6667, 0.4828], ["N", 0.3333, 1.0, 0.4828], ["N", 0.1667, 0.1667, 0.4828], ["N", 0.3333, 0.5, 0.4828], ["N", 0.5, 0.8333, 0.4828], ["N", 0.5, 0.3333, 0.4828], ["N", 0.6667, 0.6667, 0.4828], ["N", 0.8333, 1.0, 0.4828], ["N", 0.6667, 0.1667, 0.4828], ["N", 0.8333, 0.5, 0.4828], ["N", 0.0, 0.8333, 0.4828], ["N", 1.0, 0.3333, 0.4828], ["Ga", 0.1667, 0.6667, 0.4403], ["Ga", 0.3333, 1.0, 0.4403], ["Ga", 0.1667, 0.1667, 0.4403], ["Ga", 0.3333, 0.5, 0.4403], ["Ga", 0.5, 0.8333, 0.4403], ["Ga", 0.5, 0.3333, 0.4403], ["Ga", 0.6667, 0.6667, 0.4403], ["Ga", 0.8333, 1.0, 0.4403], ["Ga", 0.6667, 0.1667, 0.4403], ["Ga", 0.8333, 0.5, 0.4403], ["Ga", 0.0, 0.8333, 0.4403], ["Ga", 1.0, 0.3333, 0.4403], ["N", 0.0, 0.5, 0.4264], ["N", 0.1667, 0.8333, 0.4264], ["N", 0.0, 0.0, 0.4264], ["N", 0.1667, 0.3333, 0.4264], ["N", 0.3333, 0.6667, 0.4264], ["N", 0.3333, 0.1667, 0.4264], ["N", 0.5, 0.5, 0.4264], ["N", 0.6667, 0.8333, 0.4264], ["N", 0.5, 0.0, 0.4264], ["N", 0.6667, 0.3333, 0.4264], ["N", 0.8333, 0.6667, 0.4264], ["N", 0.8333, 0.1667, 0.4264], ["Ga", 0.0, 0.5, 0.3839], ["Ga", 0.1667, 0.8333, 0.3839], ["Ga", 0.0, 0.0, 0.3839], ["Ga", 0.1667, 0.3333, 0.3839], ["Ga", 0.3333, 0.6667, 0.3839], ["Ga", 0.3333, 0.1667, 0.3839], ["Ga", 0.5, 0.5, 0.3839], ["Ga", 0.6667, 0.8333, 0.3839], ["Ga", 0.5, 0.0, 0.3839], ["Ga", 0.6667, 0.3333, 0.3839], ["Ga", 0.8333, 0.6667, 0.3839], ["Ga", 0.8333, 0.1667, 0.3839], ["N", 0.1667, 0.6667, 0.37], ["N", 0.3333, 1.0, 0.37], ["N", 0.1667, 0.1667, 0.37], ["N", 0.3333, 0.5, 0.37], ["N", 0.5, 0.8333, 0.37], ["N", 0.5, 0.3333, 0.37], ["N", 0.6667, 0.6667, 0.37], ["N", 0.8333, 1.0, 0.37], ["N", 0.6667, 0.1667, 0.37], ["N", 0.8333, 0.5, 0.37], ["N", 0.0, 0.8333, 0.37], ["N", 1.0, 0.3333, 0.37], ["H", 0.3333, 1.0, 0.3478], ["H", 0.1667, 0.1667, 0.3478], ["H", 0.3333, 0.5, 0.3478], ["H", 0.5, 0.8333, 0.3478], ["H", 0.6667, 0.6667, 0.3478], ["H", 0.6667, 0.1667, 0.3478], ["H", 0.8333, 0.5, 0.3478], ["H", 0.0, 0.8333, 0.3478], ["H", 1.0, 0.3333, 0.3478], ["Ga", 0.0003, 0.5001, 0.0016], ["Ga", 0.1649, 0.8267, 0.9992], ["Ga", 0.0004, 0.9981, 0.9994], ["Ga", 0.1634, 0.3305, 0.0019], ["Ga", 0.3363, 0.6673, 0.0029], ["Ga", 0.3331, 0.1683, 0.999], ["Ga", 0.4985, 0.4992, 0.9994], ["Ga", 0.666, 0.8344, 0.9999], ["Ga", 0.496, 0.0005, 0.0023], ["Ga", 0.6673, 0.336, 0.999], ["Ga", 0.8344, 0.6674, 0.9983], ["Ga", 0.8303, 0.166, 0.0008], ["N", 0.1682, 0.6651, 0.0154], ["N", 0.3281, 0.9992, 0.0129], ["N", 0.1653, 0.1635, 0.014], ["N", 0.3325, 0.4977, 0.0146], ["N", 0.502, 0.8359, 0.0149], ["N", 0.4994, 0.3338, 0.0134], ["N", 0.6656, 0.6669, 0.0125], ["N", 0.8334, 0.9997, 0.0133], ["N", 0.6645, 0.1673, 0.0143], ["N", 0.8344, 0.5034, 0.014], ["N", 0.0013, 0.832, 0.0134], ["N", 0.9966, 0.3301, 0.0143], ["Ga", 0.1667, 0.6668, 0.057], ["Ga", 0.3318, 0.9999, 0.0561], ["Ga", 0.1666, 0.1655, 0.0563], ["Ga", 0.3337, 0.4995, 0.0568], ["Ga", 0.5009, 0.8339, 0.057], ["Ga", 0.5002, 0.3334, 0.0559], ["Ga", 0.6668, 0.6665, 0.0557], ["Ga", 0.8337, 0.0, 0.0561], ["Ga", 0.6668, 0.1676, 0.0565], ["Ga", 0.8332, 0.5008, 0.0561], ["Ga", 0.0002, 0.8328, 0.0558], ["Ga", 0.9995, 0.3329, 0.0568], ["N", 0.0, 0.5, 0.0703], ["N", 0.1667, 0.8333, 0.0703], ["N", 0.0, 0.0, 0.0703], ["N", 0.1667, 0.3333, 0.0703], ["N", 0.3333, 0.6667, 0.0703], ["N", 0.3333, 0.1667, 0.0703], ["N", 0.5, 0.5, 0.0703], ["N", 0.6667, 0.8333, 0.0703], ["N", 0.5, 0.0, 0.0703], ["N", 0.6667, 0.3333, 0.0703], ["N", 0.8333, 0.6667, 0.0703], ["N", 0.8333, 0.1667, 0.0703], ["Ga", 0.0, 0.5, 0.1129], ["Ga", 0.1667, 0.8333, 0.1129], ["Ga", 0.0, 0.0, 0.1129], ["Ga", 0.1667, 0.3333, 0.1129], ["Ga", 0.3333, 0.6667, 0.1129], ["Ga", 0.3333, 0.1667, 0.1129], ["Ga", 0.5, 0.5, 0.1129], ["Ga", 0.6667, 0.8333, 0.1129], ["Ga", 0.5, 0.0, 0.1129], ["Ga", 0.6667, 0.3333, 0.1129], ["Ga", 0.8333, 0.6667, 0.1129], ["Ga", 0.8333, 0.1667, 0.1129], ["N", 0.1667, 0.6667, 0.1268], ["N", 0.3333, 1.0, 0.1268], ["N", 0.1667, 0.1667, 0.1268], ["N", 0.3333, 0.5, 0.1268], ["N", 0.5, 0.8333, 0.1268], ["N", 0.5, 0.3333, 0.1268], ["N", 0.6667, 0.6667, 0.1268], ["N", 0.8333, 1.0, 0.1268], ["N", 0.6667, 0.1667, 0.1268], ["N", 0.8333, 0.5, 0.1268], ["N", 0.0, 0.8333, 0.1268], ["N", 1.0, 0.3333, 0.1268], ["Ga", 0.1667, 0.6667, 0.1693], ["Ga", 0.3333, 1.0, 0.1693], ["Ga", 0.1667, 0.1667, 0.1693], ["Ga", 0.3333, 0.5, 0.1693], ["Ga", 0.5, 0.8333, 0.1693], ["Ga", 0.5, 0.3333, 0.1693], ["Ga", 0.6667, 0.6667, 0.1693], ["Ga", 0.8333, 1.0, 0.1693], ["Ga", 0.6667, 0.1667, 0.1693], ["Ga", 0.8333, 0.5, 0.1693], ["Ga", 0.0, 0.8333, 0.1693], ["Ga", 1.0, 0.3333, 0.1693], ["N", 0.0, 0.5, 0.1832], ["N", 0.1667, 0.8333, 0.1832], ["N", 0.0, 0.0, 0.1832], ["N", 0.1667, 0.3333, 0.1832], ["N", 0.3333, 0.6667, 0.1832], ["N", 0.3333, 0.1667, 0.1832], ["N", 0.5, 0.5, 0.1832], ["N", 0.6667, 0.8333, 0.1832], ["N", 0.5, 0.0, 0.1832], ["N", 0.6667, 0.3333, 0.1832], ["N", 0.8333, 0.6667, 0.1832], ["N", 0.8333, 0.1667, 0.1832], ["Ga", 0.0, 0.5, 0.2257], ["Ga", 0.1667, 0.8333, 0.2257], ["Ga", 0.0, 0.0, 0.2257], ["Ga", 0.1667, 0.3333, 0.2257], ["Ga", 0.3333, 0.6667, 0.2257], ["Ga", 0.3333, 0.1667, 0.2257], ["Ga", 0.5, 0.5, 0.2257], ["Ga", 0.6667, 0.8333, 0.2257], ["Ga", 0.5, 0.0, 0.2257], ["Ga", 0.6667, 0.3333, 0.2257], ["Ga", 0.8333, 0.6667, 0.2257], ["Ga", 0.8333, 0.1667, 0.2257], ["N", 0.1667, 0.6667, 0.2396], ["N", 0.3333, 1.0, 0.2396], ["N", 0.1667, 0.1667, 0.2396], ["N", 0.3333, 0.5, 0.2396], ["N", 0.5, 0.8333, 0.2396], ["N", 0.5, 0.3333, 0.2396], ["N", 0.6667, 0.6667, 0.2396], ["N", 0.8333, 1.0, 0.2396], ["N", 0.6667, 0.1667, 0.2396], ["N", 0.8333, 0.5, 0.2396], ["N", 0.0, 0.8333, 0.2396], ["N", 1.0, 0.3333, 0.2396], ["H", 0.3333, 1.0, 0.2618], ["H", 0.1667, 0.1667, 0.2618], ["H", 0.3333, 0.5, 0.2618], ["H", 0.5, 0.8333, 0.2618], ["H", 0.6667, 0.6667, 0.2618], ["H", 0.6667, 0.1667, 0.2618], ["H", 0.8333, 0.5, 0.2618], ["H", 0.0, 0.8333, 0.2618], ["H", 1.0, 0.3333, 0.2618], ["O", 0.9441, 0.2361, 0.8883], ["Y", 0.511, 0.6676, 0.9258], ["Ta", 0.0061, 0.33, 0.6727], ["Y", 0.2307, 0.8902, 0.8863], ["Ta", 0.1562, 0.6712, 0.673], ["O", 0.4229, 0.7485, 0.8387], ["O", 0.1685, 0.7811, 0.9603], ["O", 0.9769, 0.1643, 0.6993], ["O", 0.2168, 0.9424, 0.7703], ["O", 0.2816, 0.5041, 0.9221], ["O", 0.0573, 0.6808, 0.7523], ["O", 0.0824, 0.4144, 0.8159], ["O", 0.1478, 0.4967, 0.7007], ["O", 0.6909, 0.3531, 0.9606], ["O", 0.2909, 0.76, 0.9088], ["Y", 0.6818, 0.1655, 0.7377], ["O", 0.8105, 0.6827, 0.6484], ["N", 0.2054, 0.1775, 0.7788], ["Ta", 0.9061, 0.8418, 0.9312], ["O", 0.4928, 0.9966, 0.9612], ["O", 0.7977, 0.8433, 0.6993], ["O", 0.404, 0.1335, 0.8818], ["O", 0.8232, 0.4148, 0.7447], ["Ta", 0.2397, 0.6147, 0.83], ["Ta", 0.8361, 0.561, 0.721], ["O", 0.365, 0.415, 0.7151], ["O", 0.6226, 0.8952, 0.8019], ["N", 0.293, 0.1364, 0.7151], ["N", 0.3168, 0.7999, 0.7015], ["Ta", 0.7601, 0.0809, 0.8095], ["Ta", 0.6665, 0.6619, 0.6724], ["O", 0.3914, 0.1149, 0.8112], ["O", 0.6086, 0.8937, 0.9055], ["Ta", 0.1328, 0.3893, 0.8948], ["O", 0.0214, 0.496, 0.962], ["N", 0.6744, 0.5282, 0.6999], ["Y", 0.6026, 0.2959, 0.8054], ["N", 0.9917, 0.859, 0.8033], ["Ta", 0.6403, 0.0092, 0.9413], ["O", 0.8309, 0.303, 0.6952], ["Y", 0.0028, 0.1363, 0.7476], ["N", 0.6792, 0.1463, 0.9068], ["Ta", 0.2059, 0.0667, 0.8134], ["N", 0.2382, 0.2352, 0.8364], ["O", 0.1526, 0.8235, 0.6516], ["O", 0.7667, 0.0205, 0.7505], ["Ta", 0.2788, 0.5027, 0.7296], ["O", 0.5647, 0.1966, 0.7004], ["Y", 0.9992, 0.4823, 0.7774], ["O", 0.2249, 0.4828, 0.8627], ["Ta", 0.1922, 0.6466, 0.9405], ["O", 0.0507, 0.8466, 0.911], ["O", 0.9899, 0.979, 0.9595], ["Ta", 0.6636, 0.547, 0.8783], ["O", 0.3163, 0.1595, 0.6521], ["O", 0.8033, 0.1554, 0.9595], ["O", 0.0139, 0.9519, 0.7378], ["O", 0.5137, 0.5119, 0.6511], ["Ta", 0.3161, 0.3348, 0.9395], ["O", 0.0552, 0.4989, 0.9095], ["O", 0.7186, 0.6865, 0.908], ["O", 0.9437, 0.147, 0.7974], ["Y", 0.1547, 0.0015, 0.6788], ["Ta", 0.5443, 0.6898, 0.8151], ["O", 0.5269, 0.708, 0.6973], ["Ta", 0.3511, 0.277, 0.8726], ["O", 0.5199, 0.2994, 0.7631], ["N", 0.0276, 0.4975, 0.6512], ["O", 0.6535, 0.8508, 0.9587], ["O", 0.8607, 0.6732, 0.8609], ["Ta", 0.4697, 0.8273, 0.6769], ["N", 0.4767, 0.4485, 0.896], ["Y", 0.3078, 0.8134, 0.7524], ["O", 0.404, 0.6749, 0.7483], ["Ta", 0.82, 0.991, 0.6731], ["O", 0.4749, 0.4976, 0.9585], ["O", 0.1401, 0.3166, 0.65], ["N", 0.2108, 0.2504, 0.9011], ["O", 0.8715, 0.9738, 0.9066], ["Y", 0.6597, 0.7912, 0.7411], ["Ta", 0.7862, 0.0497, 0.8848], ["O", 0.3395, 0.2003, 0.9587], ["O", 0.1374, 0.6914, 0.8509], ["O", 0.9039, 0.56, 0.8096], ["Ta", 0.1999, 0.3425, 0.8007], ["O", 0.9808, 0.9997, 0.6516], ["Ta", 0.3506, 0.1366, 0.753], ["O", 0.5614, 0.359, 0.8505], ["O", 0.4613, 0.0347, 0.7507], ["O", 0.6427, 0.3112, 0.6479], ["N", 0.3304, 0.7004, 0.6502], ["O", 0.6153, 0.635, 0.8464], ["Y", 0.8365, 0.3647, 0.9321], ["O", 0.5188, 0.0048, 0.6504], ["O", 0.1689, 0.314, 0.962], ["O", 0.9937, 0.6563, 0.6967], ["Ta", 0.9901, 0.7234, 0.8323], ["O", 0.8224, 0.6866, 0.7474], ["N", 0.6821, 0.1724, 0.8434], ["Y", 0.46, 0.3183, 0.6857], ["O", 0.7342, 0.2158, 0.7869], ["O", 0.2123, 0.673, 0.7936], ["Ta", 0.0104, 0.8225, 0.7636], ["O", 0.6615, 0.0096, 0.6947], ["O", 0.7931, 0.0039, 0.8468], ["Ta", 0.6707, 0.1841, 0.6698], ["O", 0.7357, 0.4161, 0.8913], ["N", 0.1483, 0.3871, 0.7594], ["O", 0.8431, 0.6957, 0.9586], ["N", 0.838, 0.1702, 0.6501], ["O", 0.1502, 0.9283, 0.8465], ["N", 0.3595, 0.5199, 0.8084], ["Ta", 0.6179, 0.2252, 0.8753], ["O", 0.6279, 0.6754, 0.7822], ["O", 0.3507, 0.6761, 0.9625], ["N", 0.6708, 0.8445, 0.6502]]}, "structure_after_r2scan": {"lattice_angstrom": [[9.567, 5.524, 0.0], [-9.567, 5.524, 0.0], [0.0, 0.0, 46.026]], "sites_fractional": [["Ga", 0.0019, 0.4988, 0.6106], ["Ga", 0.1656, 0.8319, 0.6099], ["Ga", 0.9973, 0.9999, 0.6097], ["Ga", 0.1647, 0.3313, 0.6098], ["Ga", 0.3325, 0.6683, 0.6098], ["Ga", 0.3308, 0.1656, 0.6121], ["Ga", 0.4995, 0.501, 0.6101], ["Ga", 0.6656, 0.834, 0.6092], ["Ga", 0.5004, 0.9985, 0.6094], ["Ga", 0.6645, 0.333, 0.6081], ["Ga", 0.832, 0.6684, 0.6088], ["Ga", 0.8352, 0.1666, 0.6086], ["N", 0.165, 0.6671, 0.5953], ["N", 0.3331, 0.0002, 0.5971], ["N", 0.1659, 0.1649, 0.5963], ["N", 0.3322, 0.4998, 0.5967], ["N", 0.4995, 0.8336, 0.595], ["N", 0.4959, 0.3322, 0.5964], ["N", 0.664, 0.666, 0.595], ["N", 0.8334, 0.9994, 0.5949], ["N", 0.6663, 0.166, 0.5952], ["N", 0.8341, 0.5007, 0.5966], ["N", 0.0008, 0.8348, 0.5961], ["N", 0.0004, 0.3336, 0.5949], ["Ga", 0.1664, 0.6667, 0.5533], ["Ga", 0.3334, 0.0003, 0.5539], ["Ga", 0.1667, 0.1665, 0.5538], ["Ga", 0.3332, 0.5001, 0.5538], ["Ga", 0.5, 0.8334, 0.5531], ["Ga", 0.4987, 0.333, 0.5536], ["Ga", 0.6659, 0.6666, 0.5531], ["Ga", 0.8335, 0.9999, 0.553], ["Ga", 0.6667, 0.1661, 0.553], ["Ga", 0.8342, 0.5003, 0.5536], ["Ga", 0.0004, 0.8339, 0.5534], ["Ga", 0.0003, 0.3337, 0.5531], ["N", 0.0, 0.5, 0.5393], ["N", 0.1667, 0.8333, 0.5393], ["N", 0.0, 0.0, 0.5393], ["N", 0.1667, 0.3333, 0.5393], ["N", 0.3333, 0.6667, 0.5393], ["N", 0.3333, 0.1667, 0.5393], ["N", 0.5, 0.5, 0.5393], ["N", 0.6667, 0.8333, 0.5393], ["N", 0.5, 0.0, 0.5393], ["N", 0.6667, 0.3333, 0.5393], ["N", 0.8333, 0.6667, 0.5393], ["N", 0.8333, 0.1667, 0.5393], ["Ga", 0.0, 0.5, 0.4967], ["Ga", 0.1667, 0.8333, 0.4967], ["Ga", 0.0, 0.0, 0.4967], ["Ga", 0.1667, 0.3333, 0.4967], ["Ga", 0.3333, 0.6667, 0.4967], ["Ga", 0.3333, 0.1667, 0.4967], ["Ga", 0.5, 0.5, 0.4967], ["Ga", 0.6667, 0.8333, 0.4967], ["Ga", 0.5, 0.0, 0.4967], ["Ga", 0.6667, 0.3333, 0.4967], ["Ga", 0.8333, 0.6667, 0.4967], ["Ga", 0.8333, 0.1667, 0.4967], ["N", 0.1667, 0.6667, 0.4828], ["N", 0.3333, 1.0, 0.4828], ["N", 0.1667, 0.1667, 0.4828], ["N", 0.3333, 0.5, 0.4828], ["N", 0.5, 0.8333, 0.4828], ["N", 0.5, 0.3333, 0.4828], ["N", 0.6667, 0.6667, 0.4828], ["N", 0.8333, 1.0, 0.4828], ["N", 0.6667, 0.1667, 0.4828], ["N", 0.8333, 0.5, 0.4828], ["N", 0.0, 0.8333, 0.4828], ["N", 1.0, 0.3333, 0.4828], ["Ga", 0.1667, 0.6667, 0.4403], ["Ga", 0.3333, 1.0, 0.4403], ["Ga", 0.1667, 0.1667, 0.4403], ["Ga", 0.3333, 0.5, 0.4403], ["Ga", 0.5, 0.8333, 0.4403], ["Ga", 0.5, 0.3333, 0.4403], ["Ga", 0.6667, 0.6667, 0.4403], ["Ga", 0.8333, 1.0, 0.4403], ["Ga", 0.6667, 0.1667, 0.4403], ["Ga", 0.8333, 0.5, 0.4403], ["Ga", 0.0, 0.8333, 0.4403], ["Ga", 1.0, 0.3333, 0.4403], ["N", 0.0, 0.5, 0.4264], ["N", 0.1667, 0.8333, 0.4264], ["N", 0.0, 0.0, 0.4264], ["N", 0.1667, 0.3333, 0.4264], ["N", 0.3333, 0.6667, 0.4264], ["N", 0.3333, 0.1667, 0.4264], ["N", 0.5, 0.5, 0.4264], ["N", 0.6667, 0.8333, 0.4264], ["N", 0.5, 0.0, 0.4264], ["N", 0.6667, 0.3333, 0.4264], ["N", 0.8333, 0.6667, 0.4264], ["N", 0.8333, 0.1667, 0.4264], ["Ga", 0.0, 0.5, 0.3839], ["Ga", 0.1667, 0.8333, 0.3839], ["Ga", 0.0, 0.0, 0.3839], ["Ga", 0.1667, 0.3333, 0.3839], ["Ga", 0.3333, 0.6667, 0.3839], ["Ga", 0.3333, 0.1667, 0.3839], ["Ga", 0.5, 0.5, 0.3839], ["Ga", 0.6667, 0.8333, 0.3839], ["Ga", 0.5, 0.0, 0.3839], ["Ga", 0.6667, 0.3333, 0.3839], ["Ga", 0.8333, 0.6667, 0.3839], ["Ga", 0.8333, 0.1667, 0.3839], ["N", 0.1667, 0.6667, 0.37], ["N", 0.3333, 1.0, 0.37], ["N", 0.1667, 0.1667, 0.37], ["N", 0.3333, 0.5, 0.37], ["N", 0.5, 0.8333, 0.37], ["N", 0.5, 0.3333, 0.37], ["N", 0.6667, 0.6667, 0.37], ["N", 0.8333, 1.0, 0.37], ["N", 0.6667, 0.1667, 0.37], ["N", 0.8333, 0.5, 0.37], ["N", 0.0, 0.8333, 0.37], ["N", 1.0, 0.3333, 0.37], ["H", 0.3333, 1.0, 0.3478], ["H", 0.1667, 0.1667, 0.3478], ["H", 0.3333, 0.5, 0.3478], ["H", 0.5, 0.8333, 0.3478], ["H", 0.6667, 0.6667, 0.3478], ["H", 0.6667, 0.1667, 0.3478], ["H", 0.8333, 0.5, 0.3478], ["H", 0.0, 0.8333, 0.3478], ["H", 1.0, 0.3333, 0.3478], ["Ga", 0.0023, 0.5012, 0.0014], ["Ga", 0.1665, 0.8278, 0.9993], ["Ga", 0.0024, 0.9987, 0.9992], ["Ga", 0.1662, 0.3318, 0.0008], ["Ga", 0.3376, 0.6677, 0.0029], ["Ga", 0.3354, 0.1695, 0.9987], ["Ga", 0.5003, 0.5, 0.9994], ["Ga", 0.6673, 0.8353, 0.9999], ["Ga", 0.4979, 0.0011, 0.0022], ["Ga", 0.6703, 0.337, 0.9983], ["Ga", 0.8361, 0.6684, 0.9982], ["Ga", 0.832, 0.1665, 0.0007], ["N", 0.17, 0.6662, 0.0154], ["N", 0.3301, 0.0004, 0.0129], ["N", 0.1674, 0.1648, 0.0136], ["N", 0.3341, 0.4983, 0.0145], ["N", 0.5033, 0.8365, 0.015], ["N", 0.5022, 0.3348, 0.0132], ["N", 0.6673, 0.6679, 0.0125], ["N", 0.8355, 0.0004, 0.0133], ["N", 0.6664, 0.168, 0.0143], ["N", 0.8364, 0.5044, 0.0138], ["N", 0.0028, 0.8328, 0.0134], ["N", 0.9991, 0.3307, 0.014], ["Ga", 0.1668, 0.6668, 0.057], ["Ga", 0.332, 0.0001, 0.056], ["Ga", 0.1668, 0.1659, 0.056], ["Ga", 0.3336, 0.4994, 0.0567], ["Ga", 0.501, 0.834, 0.057], ["Ga", 0.5006, 0.3335, 0.0557], ["Ga", 0.667, 0.6666, 0.0557], ["Ga", 0.8339, 0.0001, 0.056], ["Ga", 0.667, 0.1677, 0.0564], ["Ga", 0.8334, 0.5009, 0.056], ["Ga", 0.0002, 0.8329, 0.0558], ["Ga", 0.9999, 0.3329, 0.0565], ["N", 0.0, 0.5, 0.0703], ["N", 0.1667, 0.8333, 0.0703], ["N", 0.0, 0.0, 0.0703], ["N", 0.1667, 0.3333, 0.0703], ["N", 0.3333, 0.6667, 0.0703], ["N", 0.3333, 0.1667, 0.0703], ["N", 0.5, 0.5, 0.0703], ["N", 0.6667, 0.8333, 0.0703], ["N", 0.5, 0.0, 0.0703], ["N", 0.6667, 0.3333, 0.0703], ["N", 0.8333, 0.6667, 0.0703], ["N", 0.8333, 0.1667, 0.0703], ["Ga", 0.0, 0.5, 0.1129], ["Ga", 0.1667, 0.8333, 0.1129], ["Ga", 0.0, 0.0, 0.1129], ["Ga", 0.1667, 0.3333, 0.1129], ["Ga", 0.3333, 0.6667, 0.1129], ["Ga", 0.3333, 0.1667, 0.1129], ["Ga", 0.5, 0.5, 0.1129], ["Ga", 0.6667, 0.8333, 0.1129], ["Ga", 0.5, 0.0, 0.1129], ["Ga", 0.6667, 0.3333, 0.1129], ["Ga", 0.8333, 0.6667, 0.1129], ["Ga", 0.8333, 0.1667, 0.1129], ["N", 0.1667, 0.6667, 0.1268], ["N", 0.3333, 1.0, 0.1268], ["N", 0.1667, 0.1667, 0.1268], ["N", 0.3333, 0.5, 0.1268], ["N", 0.5, 0.8333, 0.1268], ["N", 0.5, 0.3333, 0.1268], ["N", 0.6667, 0.6667, 0.1268], ["N", 0.8333, 1.0, 0.1268], ["N", 0.6667, 0.1667, 0.1268], ["N", 0.8333, 0.5, 0.1268], ["N", 0.0, 0.8333, 0.1268], ["N", 1.0, 0.3333, 0.1268], ["Ga", 0.1667, 0.6667, 0.1693], ["Ga", 0.3333, 1.0, 0.1693], ["Ga", 0.1667, 0.1667, 0.1693], ["Ga", 0.3333, 0.5, 0.1693], ["Ga", 0.5, 0.8333, 0.1693], ["Ga", 0.5, 0.3333, 0.1693], ["Ga", 0.6667, 0.6667, 0.1693], ["Ga", 0.8333, 1.0, 0.1693], ["Ga", 0.6667, 0.1667, 0.1693], ["Ga", 0.8333, 0.5, 0.1693], ["Ga", 0.0, 0.8333, 0.1693], ["Ga", 1.0, 0.3333, 0.1693], ["N", 0.0, 0.5, 0.1832], ["N", 0.1667, 0.8333, 0.1832], ["N", 0.0, 0.0, 0.1832], ["N", 0.1667, 0.3333, 0.1832], ["N", 0.3333, 0.6667, 0.1832], ["N", 0.3333, 0.1667, 0.1832], ["N", 0.5, 0.5, 0.1832], ["N", 0.6667, 0.8333, 0.1832], ["N", 0.5, 0.0, 0.1832], ["N", 0.6667, 0.3333, 0.1832], ["N", 0.8333, 0.6667, 0.1832], ["N", 0.8333, 0.1667, 0.1832], ["Ga", 0.0, 0.5, 0.2257], ["Ga", 0.1667, 0.8333, 0.2257], ["Ga", 0.0, 0.0, 0.2257], ["Ga", 0.1667, 0.3333, 0.2257], ["Ga", 0.3333, 0.6667, 0.2257], ["Ga", 0.3333, 0.1667, 0.2257], ["Ga", 0.5, 0.5, 0.2257], ["Ga", 0.6667, 0.8333, 0.2257], ["Ga", 0.5, 0.0, 0.2257], ["Ga", 0.6667, 0.3333, 0.2257], ["Ga", 0.8333, 0.6667, 0.2257], ["Ga", 0.8333, 0.1667, 0.2257], ["N", 0.1667, 0.6667, 0.2396], ["N", 0.3333, 1.0, 0.2396], ["N", 0.1667, 0.1667, 0.2396], ["N", 0.3333, 0.5, 0.2396], ["N", 0.5, 0.8333, 0.2396], ["N", 0.5, 0.3333, 0.2396], ["N", 0.6667, 0.6667, 0.2396], ["N", 0.8333, 1.0, 0.2396], ["N", 0.6667, 0.1667, 0.2396], ["N", 0.8333, 0.5, 0.2396], ["N", 0.0, 0.8333, 0.2396], ["N", 1.0, 0.3333, 0.2396], ["H", 0.3333, 1.0, 0.2618], ["H", 0.1667, 0.1667, 0.2618], ["H", 0.3333, 0.5, 0.2618], ["H", 0.5, 0.8333, 0.2618], ["H", 0.6667, 0.6667, 0.2618], ["H", 0.6667, 0.1667, 0.2618], ["H", 0.8333, 0.5, 0.2618], ["H", 0.0, 0.8333, 0.2618], ["H", 1.0, 0.3333, 0.2618], ["O", 0.9453, 0.2428, 0.8934], ["Y", 0.5197, 0.6714, 0.9262], ["Ta", 0.0125, 0.3314, 0.6729], ["Y", 0.2341, 0.8909, 0.8857], ["Ta", 0.1605, 0.6723, 0.6728], ["O", 0.4221, 0.7502, 0.8367], ["O", 0.1696, 0.7841, 0.9605], ["O", 0.9836, 0.1566, 0.6982], ["O", 0.2227, 0.9421, 0.7696], ["O", 0.2925, 0.5103, 0.921], ["O", 0.0595, 0.6804, 0.7508], ["O", 0.0846, 0.4169, 0.815], ["O", 0.1529, 0.4933, 0.7002], ["O", 0.6992, 0.3522, 0.9601], ["O", 0.2979, 0.767, 0.9093], ["Y", 0.6893, 0.1644, 0.7384], ["O", 0.8118, 0.6822, 0.6479], ["N", 0.2126, 0.1774, 0.7781], ["Ta", 0.9102, 0.8426, 0.9311], ["O", 0.4945, 0.9958, 0.9613], ["O", 0.8008, 0.8406, 0.6986], ["O", 0.4063, 0.1308, 0.8814], ["O", 0.8252, 0.4154, 0.7442], ["Ta", 0.2377, 0.6127, 0.8289], ["Ta", 0.8418, 0.5646, 0.7211], ["O", 0.374, 0.4161, 0.7156], ["O", 0.6396, 0.9039, 0.8045], ["N", 0.3026, 0.1351, 0.7151], ["N", 0.3185, 0.7957, 0.7012], ["Ta", 0.7757, 0.0873, 0.8114], ["Ta", 0.6687, 0.6602, 0.6722], ["O", 0.3972, 0.1135, 0.8107], ["O", 0.6161, 0.8958, 0.9054], ["Ta", 0.1405, 0.394, 0.8955], ["O", 0.0271, 0.4986, 0.9621], ["N", 0.6802, 0.5299, 0.6997], ["Y", 0.6094, 0.2941, 0.8055], ["N", 0.9985, 0.865, 0.8022], ["Ta", 0.6429, 0.0113, 0.9414], ["O", 0.8387, 0.2969, 0.6959], ["Y", 0.0103, 0.1344, 0.7469], ["N", 0.6776, 0.1453, 0.9072], ["Ta", 0.2113, 0.0663, 0.8128], ["N", 0.2414, 0.2321, 0.836], ["O", 0.1546, 0.8227, 0.6514], ["O", 0.776, 0.0182, 0.7496], ["Ta", 0.2885, 0.506, 0.729], ["O", 0.5747, 0.1993, 0.7012], ["Y", 0.0007, 0.4816, 0.7765], ["O", 0.2208, 0.4812, 0.8622], ["Ta", 0.1967, 0.652, 0.9406], ["O", 0.051, 0.8418, 0.9105], ["O", 0.9966, 0.9803, 0.9593], ["Ta", 0.667, 0.5467, 0.8786], ["O", 0.316, 0.1571, 0.6523], ["O", 0.8068, 0.1537, 0.9595], ["O", 0.0259, 0.9523, 0.7356], ["O", 0.5162, 0.5103, 0.651], ["Ta", 0.3276, 0.3383, 0.9387], ["O", 0.0648, 0.5085, 0.9096], ["O", 0.724, 0.6884, 0.9079], ["O", 0.9592, 0.1546, 0.7971], ["Y", 0.1541, 0.0012, 0.6798], ["Ta", 0.5426, 0.6874, 0.8157], ["O", 0.5276, 0.7034, 0.697], ["Ta", 0.3556, 0.2756, 0.872], ["O", 0.5277, 0.2988, 0.7632], ["N", 0.0293, 0.4947, 0.6513], ["O", 0.6569, 0.852, 0.9589], ["O", 0.8581, 0.6743, 0.8592], ["Ta", 0.4745, 0.8259, 0.6768], ["N", 0.4827, 0.4429, 0.8976], ["Y", 0.3131, 0.8127, 0.752], ["O", 0.412, 0.6771, 0.7485], ["Ta", 0.8254, 0.9908, 0.673], ["O", 0.4826, 0.5015, 0.9586], ["O", 0.1427, 0.3149, 0.6495], ["N", 0.2171, 0.2538, 0.9004], ["O", 0.8772, 0.9765, 0.9069], ["Y", 0.666, 0.788, 0.7409], ["Ta", 0.7934, 0.0565, 0.8858], ["O", 0.3463, 0.2025, 0.9584], ["O", 0.1361, 0.689, 0.8501], ["O", 0.91, 0.5659, 0.8082], ["Ta", 0.1981, 0.3384, 0.8], ["O", 0.9813, 0.9957, 0.6509], ["Ta", 0.3583, 0.1365, 0.7529], ["O", 0.5632, 0.3576, 0.8507], ["O", 0.4692, 0.0332, 0.7511], ["O", 0.6451, 0.3063, 0.6481], ["N", 0.3332, 0.7011, 0.6499], ["O", 0.6069, 0.6292, 0.8477], ["Y", 0.8454, 0.3661, 0.9312], ["O", 0.5228, 0.0039, 0.6503], ["O", 0.1804, 0.3221, 0.961], ["O", 0.9957, 0.6561, 0.6958], ["Ta", 0.9927, 0.7268, 0.8316], ["O", 0.8265, 0.6919, 0.7471], ["N", 0.6906, 0.1731, 0.8445], ["Y", 0.4665, 0.316, 0.6857], ["O", 0.7475, 0.2198, 0.7876], ["O", 0.2122, 0.6729, 0.7926], ["Ta", 0.0164, 0.8238, 0.7626], ["O", 0.6628, 0.0062, 0.6945], ["O", 0.8244, 0.0244, 0.8479], ["Ta", 0.6755, 0.1807, 0.6703], ["O", 0.7434, 0.4188, 0.8908], ["N", 0.1557, 0.3888, 0.7586], ["O", 0.8448, 0.6966, 0.9586], ["N", 0.8409, 0.1688, 0.6501], ["O", 0.1546, 0.926, 0.8455], ["N", 0.359, 0.5173, 0.8084], ["Ta", 0.6216, 0.2268, 0.8756], ["O", 0.6304, 0.6787, 0.783], ["O", 0.3523, 0.6758, 0.9627], ["N", 0.6711, 0.8429, 0.6502]]}, "definitions": "The barrier for holes is the channel's valence edge less the insulator's, and that for electrons is the insulator's conduction edge less the channel's. By our own rule, the glass's valence edge passes over one filled level for every 20 anions, which in oxides usually puts it 0.2 to 0.7 eV under the highest, and with nitrogen can put it further. Its conduction edge passes over up to as many empty levels that are spread over fewer than ten atoms.", "run_times": ["r²SCAN and HSE06 on the channel's crystal (4 atoms): 11 s on 16 vCPUs (Intel Xeon).", "melt, quench and vibrations of the glass with PET-MAD, 6 runs (99 atoms): 1,079 to 2,086 s each on 4 vCPUs (AMD EPYC, Intel Xeon).", "r²SCAN relaxation of the glass in the DFT code, 6 runs (99 atoms): 281 to 701 s each on 16 vCPUs (Intel Xeon).", "levels of the glass in the DFT code, once with HSE06 and twice with dielectric-dependent PBE0, 6 runs (99 atoms): 292 to 492 s each on 16 vCPUs (Intel Xeon).", "melt and quench of the insulator on the channel with PET-MAD, 10 runs (284 atoms): 744 to 3,537 s each on 16 vCPUs (AMD EPYC, Intel Xeon).", "r²SCAN relaxation of the stack in the DFT code, 10 runs (374 atoms): 441 to 2,018 s each on 16 vCPUs (Intel Xeon)."]}